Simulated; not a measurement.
{"property": "binding of a point defect to a dislocation", "host": "Si", "host_structure": "diamond-cubic", "dislocation": "30° Shockley partial", "burgers_vector": "1/6⟨112⟩, 2.22 Å long", "line": "⟨110⟩", "glide_plane": "{111}", "form": "glide set, with its core atoms paired along the line", "defect": "Ru in place of Si", "series": ["Substitutes for Si, and its vacancy, at the 30° Shockley partial in Si, by defect", "Ru in place of Si at the dislocations of Si, by dislocation", "Substitutional Ru at the 30° Shockley partial in diamond-cubic elements, by host"], "definition": "The defect's energy in the perfect crystal less that at its best place found at the core, each over the same cell without it, so that a positive value means attraction. The defect is defined by the atoms added and removed, and may take any shape. The main value has the Fermi level at the middle of each method's own gap, and on each side the charge that HSE06 makes stable there, among those found. The cores' own bands keep their filling.", "cell": "A periodic cell of 576 atoms, 15.4 Å long along the line, has two straight dislocations of opposite sign, joined by a ribbon of intrinsic stacking fault. Each lies 18 Å from the nearest other, and the cell was strained to cancel its mean stress, except along the line. One dislocation takes the defect.", "method": "Plane-wave PAW DFT in our DFT code, at 0 K, with no vibrations or spin–orbit coupling. Every run has a cutoff of 330 eV (the middle of its fade, and below the program's default for many elements) and Gaussian smearing of 0.01 eV. r²SCAN relaxed the structures, at its own lattice. The values in HSE06 and a dielectric-dependent r²SCAN hybrid (8.5% exact exchange, which is 1/ε∞ in r²SCAN) are single points on those. Each supercell's energy follows our DFT code's search for lower electronic states, magnetic ones included. The reference is a perfect supercell of 576 atoms with the same length along the line. Forces are under 0.02 eV/Å, at the k-point (¼, ¼, ¼). Charged cells have Kumagai and Oba's correction, with r²SCAN's static permittivity (a mean of 11.7), and the two cells are aligned by the potential at the atoms farthest from the cores. A charge counts only where our own test finds its carriers bound to the defect, and not spread through the cell or along a core. A carrier that only a hybrid's own relaxation would trap is missed.", "search": "At the core the learned potential PET-MAD made 79 relaxations, from unlike sites and from random leaps. At each charge of the main search another learned potential relaxed 59 starts. DFT relaxed 20 structures: the lowest of those and some sites picked for their strain or bonding, and at other charges its own lowest and some with a bond opened. The perfect crystal was searched likewise, with 4 in DFT.", "known_errors": "This kind of calculation missed its small check against measurements. In Si, r²SCAN binds neutral O 44% and neutral B 90% more strongly than measured, and neutral Au 53% more weakly, though measurements average over sites. A weaker check of sites, mostly against images of nitride alloys, passed with 9 of 10: in eight cases in GaN, AlN and diamond (four from one experiment) r²SCAN puts the solute on the observed side of the core, as its size alone would, and in GaN it picks the dislocation that gathers more Al, but not the one that gathers more Mg. Binding energies in other hosts, and the charge levels, are unchecked. In 15 repeats, a cell with 1.8 times the atoms changed r²SCAN's binding by 0.025 eV (3%) on average, and by up to 0.08 eV (20%) for a charged dopant in GaAs. In 5, a longer line changed it by 0.016 eV (1%) on average. In 29 random cases, two searches from different seeds, one twice as wide and neither with exchanges of atoms, gave main values within 0.05 eV in 25. For a vacancy and an interstitial in SiC they differed by 0.6 and 0.7 eV (19 and 66%). In 6 cases the energy at some charge differed by over 0.1 eV, so the other charges and the levels are less sure. On 67 bindings in 14 semiconductors, r²SCAN in VASP differed by 0.024 eV (2%) on average, and at most by 0.18 eV (43%), for Cu in InP. That leaves out five in which VASP ended in another spin state, and those in which it gave no value. In 58 tests of r²SCAN, PBEsol and RPBE on small cells, these settings gave forces within 0.5% of those at 600 eV with the default cores.", "charge": {"at_the_core": 0, "in_the_perfect_crystal": 0}, "binding_energy_eV": {"r²SCAN": 0.08, "HSE06": 0.19, "dielectric-dependent r²SCAN hybrid": 0.1}, "agreement": "All find attraction. They span 0.11 eV, or 89% of their mean size.", "by_charge": {"+2": {"r²SCAN at the core": "leaves holes in a band", "r²SCAN in the perfect crystal": "leaves holes in a band"}, "0": {"r²SCAN at the core": "6 Si at 2.28–2.57 Å, 0.0 μB", "r²SCAN in the perfect crystal": "4 Si at 2.31 Å, 0.0 μB", "binding_eV": {"r²SCAN": 0.08, "HSE06": 0.19}}, "−1": {"r²SCAN at the core": "6 Si at 2.29–2.67 Å, 1.0 μB", "r²SCAN in the perfect crystal": "not calculated"}, "−2": {"r²SCAN at the core": "5 Si at 2.26–2.73 Å, 0.0 μB", "r²SCAN in the perfect crystal": "leaves electrons in a band"}}, "charge_levels": {"about": "Transitions between the charges that count, in eV above the perfect crystal's valence edge, so with no shallow, hydrogen-like ones. HSE06 has only the charges that r²SCAN makes stable in or near its gap, at the core or in the crystal. The core's are given only within the window in which the clean core stays neutral, as judged by the clean array's bands and by opening a bond to trap two carriers.", "r²SCAN": {"crystal's_gap": 0.77, "in_the_perfect_crystal": "none found", "window": [0.14, 0.73], "at_the_core": {"0/−1": 0.56}, "binding_eV_with_the_Fermi_level_at_the_window's_ends": [0.08, 0.25]}, "HSE06": {"crystal's_gap": 1.15, "in_the_perfect_crystal": "none found", "window": [0.16, 1.11], "at_the_core": {"0/−1": 0.81, "−1/−2": 1.05}, "binding_eV_with_the_Fermi_level_at_the_window's_ends": [0.19, 0.55]}}, "by_place": {"about": "r²SCAN's binding at each unlike place that it relaxed, with the charge 0 there and in the perfect crystal.", "columns": ["x from the core's middle (Å)", "y", "the clean site's volume (% over the crystal's)", "nearest atoms", "binding (eV)"], "rows": [[0.6, 0.5, 1.9, "6 Si at 2.28–2.57 Å", 0.08], [-3.0, 0.6, -3.7, "4 Si at 2.29–2.34 Å", 0.05], [2.8, -3.3, -0.1, "4 Si at 2.31–2.35 Å", 0.04], [-1.7, -2.5, 3.6, "4 Si at 2.26–2.41 Å", 0.03], [-9.5, -8.8, 0.1, "4 Si at 2.31–2.32 Å", 0.0, "between the dislocations"], [-1.0, 3.8, -5.0, "4 Si at 2.28–2.32 Å", -0.04], [-0.6, 1.1, 1.1, "7 Si at 2.33–2.83 Å", -0.19], [-1.8, -0.2, 8.3, "4 Si at 2.32–2.36 Å", -0.23]]}, "structures_in_r²SCAN": {"about": "Of the main states. Atoms are given in Å from the guest, with z along the line, and at the core y normal to {111}. The crystal's nearest neighbours are 2.36 Å apart. A Löwdin charge depends on its basis, and suits only a comparison of the two places.", "clean_core": {"period_ang": 7.7, "in_7.70_ang_of_line": {"rings_of_3_4_5_or_7_atoms": {"5": 3}, "atoms_without_their_four_usual_neighbours": {}}, "shortest_and_longest_bonds_ang": {"Si–Si": [2.31, 2.46]}, "least_and_greatest_bond_angle_deg": [90, 126]}, "at_the_core": {"ang_from_the_core's_middle": 0.8, "side": "the extra half-plane's (compressed)", "clean_site's_Voronoi_volume_percent_over_the_crystal's": 1.9, "clean_site's_neighbours": {"Si": 4}, "electron's_potential_energy_at_the_clean_site_over_the_far_atoms'_eV": 0.03, "nearest_atoms": "6 Si at 2.28–2.57 Å", "ang_off_its_site": 0.83, "host_atoms_that_moved_over_0.3_bonds": 0, "Lowdin_charge_e": 0.09, "moment_added_to_the_cell_muB": 0.0, "atoms": ["Ru 0.00 0.00 0.00", "Si 1.20 -0.68 -1.82", "Si -0.44 2.18 -0.89", "Si -0.82 0.39 2.22", "Si -2.28 -0.50 -0.57", "Si 2.46 0.29 0.27", "Si 1.33 -0.64 2.11", "Si 1.09 -3.01 1.86", "Si -2.30 -2.91 -0.39", "Si -1.66 3.33 0.82", "Si 1.08 -3.04 -2.03", "Si 2.74 2.59 0.61", "Si -0.61 2.62 2.78", "Si 1.60 3.29 -1.29", "Si -3.75 0.10 1.17", "Si -2.64 -0.69 3.16", "Si -1.17 -3.75 1.57"]}, "in_the_perfect_crystal": {"nearest_atoms": "4 Si at 2.31 Å", "ang_off_its_site": 0.0, "host_atoms_that_moved_over_0.3_bonds": 0, "Lowdin_charge_e": 0.07, "moment_added_to_the_cell_muB": 0.0, "relaxation_volume_from_the_cell's_pressure_ang3": -2.9, "atoms": ["Ru 0.00 0.00 0.00", "Si 0.00 2.31 0.00", "Si 1.09 -0.77 1.89", "Si 1.09 -0.77 -1.89", "Si -2.18 -0.77 0.00", "Si 3.33 0.00 1.91", "Si -3.32 0.00 1.92", "Si 1.10 -3.14 1.91", "Si 2.22 3.13 0.00", "Si -1.11 3.13 1.92", "Si 3.33 0.00 -1.92", "Si -0.01 0.00 3.84", "Si -2.21 -3.14 0.00", "Si 1.10 -3.14 -1.92", "Si -1.11 3.13 -1.93", "Si -3.32 0.00 -1.93", "Si -0.01 0.00 -3.84"]}}, "run_times": ["r²SCAN relaxation of the host alone in the dipole's cell, with a search for lower electronic states, in our DFT code (576 atoms): 293 s on 32 vCPUs (AMD EPYC).", "a search of a defect's sites and shapes, with the learned potential PET-MAD, 2 runs (576 atoms): 403 to 509 s each on 16 vCPUs (AMD EPYC).", "r²SCAN relaxation of the defect in the dipole's cell, with a search for lower electronic states, in our DFT code, 20 runs (576 atoms): 43 to 62 s each on one H100.", "relaxations with a learned potential, and not DFT, 7 runs (576 atoms): 5 to 12 s each on one shared H100.", "HSE06 single point of the defect in the dipole's cell, with a search for lower electronic states, in our DFT code, 4 runs (576 atoms): 57 to 63 s each on one H100.", "HSE06 single point of the host alone in the dipole's cell, with a search for lower electronic states, in our DFT code (576 atoms): 46 s on one H100.", "r²SCAN relaxation of carriers that the clean core traps, in the dipole's cell, with a search for lower electronic states, in our DFT code, 2 runs (576 atoms): 335 to 360 s each on 32 vCPUs (AMD EPYC).", "dielectric-dependent r²SCAN hybrid single point of the defect in the dipole's cell, with a search for lower electronic states, in our DFT code (576 atoms): 78 s on one H100.", "dielectric-dependent r²SCAN hybrid single point of the host alone in the dipole's cell, with a search for lower electronic states, in our DFT code (576 atoms): 57 s on one H200.", "r²SCAN relaxation of the host alone in the perfect supercell, with a search for lower electronic states, in our DFT code (576 atoms): 321 s on 32 vCPUs (AMD EPYC).", "r²SCAN relaxation of the defect in the perfect supercell, with a search for lower electronic states, in our DFT code, 4 runs (576 atoms): 43 to 57 s each on one H100.", "HSE06 single point of the defect in the perfect supercell, with a search for lower electronic states, in our DFT code (576 atoms): 58 s on one H100.", "HSE06 single point of the host alone in the perfect supercell, with a search for lower electronic states, in our DFT code (576 atoms): 47 s on one H100.", "dielectric-dependent r²SCAN hybrid single point of the defect in the perfect supercell, with a search for lower electronic states, in our DFT code (576 atoms): 72 s on one H100.", "dielectric-dependent r²SCAN hybrid single point of the host alone in the perfect supercell, with a search for lower electronic states, in our DFT code (576 atoms): 56 s on one H200."]}